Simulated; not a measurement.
{"formula": "C26H22N4O4", "space_group": "P-1", "property": "Bader charges", "method": {"name": "r²SCAN+rVV10, with Bader's analysis of the density", "program": "our DFT code", "known_error": "In our tests on over 100 crystals, our DFT code's and VASP's mean charges of an element differed by 0.01 e in the median, and by about 0.3 e at most, in perchlorates, where our DFT code's match a calculation with all the electrons."}, "notes": ["Sites are numbered by element in the order of the structure's list, and are given only where an element's atoms differ by 0.05 e or more.", "A Bader charge is not an oxidation state: in a salt it's usually smaller, and in an alloy it also counts how the atoms share the space.", "Our own script averages the atoms' charges, and gives any maximum of the density on a bond between two like atoms of a non-metal or metalloid to those atoms.", "The remaining notes are on the crystal's structure and ground state.", "In a crystal of molecules, the gap in r²SCAN+rVV10 was typically 35 to 45% narrower than by G₀W₀ in our tests."], "values": {"mean_charges_e": {"C": 0.25, "H": 0.13, "O": -1.24, "N": -1.07}, "charges_of_unlike_sites_e": {"C1": -0.03, "C2": -0.03, "C3": -0.02, "C4": -0.05, "C5": -0.02, "C6": -0.04, "C7": 0.69, "C8": 1.65, "C9": -0.02, "C10": 0.54, "C11": 0.54, "C12": -0.02, "C13": -0.01, "H1": 0.06, "H2": 0.07, "H3": 0.1, "H4": 0.09, "H5": 0.06, "H6": 0.1, "H7": 0.09, "H8": 0.04, "H9": 0.1, "H10": 0.63, "H11": 0.09, "N1": -0.82, "N2": -1.32}, "mean_basin_volumes_Å3": {"C": 10.2, "H": 6.0, "O": 18.0, "N": 14.4}}, "structure": {"cell": {"a": 4.349, "b": 11.24, "c": 11.892, "alpha": 108.54, "beta": 100.41, "gamma": 99}, "sites": [["C", "2i", 0.0203, 0.3962, 0.1286], ["C", "2i", 0.0474, 0.8545, 0.0303], ["C", "2i", 0.1162, 0.2496, 0.9475], ["C", "2i", 0.1447, 0.7077, 0.85], ["C", "2i", 0.1492, 0.3751, 0.0273], ["C", "2i", 0.1777, 0.8331, 0.9294], ["C", "2i", 0.2228, 0.4109, 0.552], ["C", "2i", 0.2523, 0.2232, 0.8386], ["C", "2i", 0.3056, 0.8895, 0.5453], ["C", "2i", 0.3244, 0.8269, 0.4265], ["C", "2i", 0.3848, 0.3066, 0.5136], ["C", "2i", 0.3901, 0.2476, 0.3916], ["C", "2i", 0.4547, 0.8524, 0.638], ["H", "2i", 0.0467, 0.494, 0.1902], ["H", "2i", 0.0713, 0.9511, 0.0935], ["H", "2i", 0.1823, 0.9672, 0.5667], ["H", "2i", 0.2332, 0.4529, 0.6495], ["H", "2i", 0.2451, 0.6904, 0.7708], ["H", "2i", 0.2205, 0.8561, 0.3524], ["H", "2i", 0.276, 0.456, 0.0106], ["H", "2i", 0.3059, 0.9143, 0.9127], ["H", "2i", 0.2719, 0.2809, 0.3231], ["H", "2i", 0.4429, 0.3043, 0.7385], ["H", "2i", 0.4474, 0.9022, 0.7315], ["O", "2i", 0.2477, 0.1143, 0.772], ["O", "2i", 0.373, 0.3286, 0.8188], ["N", "2i", 0.0707, 0.4509, 0.4733], ["N", "2i", 0.4753, 0.7311, 0.3971]], "relaxed_in": "r²SCAN+rVV10", "starting_structure": "a measured one from the Crystallography Open Database"}, "ground_state": {"method": "r²SCAN+rVV10", "program": "our DFT code", "energy_above_hull_meV_per_atom": 224, "magnetic_order": "none"}, "notes_on_the_results": {"notes": ["The remaining notes are on the crystal's structure and ground state.", "Its volume ends 5% smaller than in the measured structure from which it began. The calculation leaves out thermal and zero-point expansion."]}, "run_times": {"this_property": ["Our DFT code, r²SCAN+rVV10 single point with Bader charges (56 atoms, 90 k-points): 39 s on 16 vCPUs (Intel Xeon)."]}}